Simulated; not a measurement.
{"formula": "BaLaAsO", "space_group": "Pmc2_1", "property": "effective masses", "method": {"name": "r²SCAN+rVV10 without spin–orbit coupling or phonons, as the bare bands' conductivity masses, averaged over each edge's carriers at 300 K", "program": "The DFT code and BoltzTraP2 26.3.1", "known_error": "In our tests against HSE06 with spin–orbit coupling, r²SCAN's mean masses were 8% off for the electrons of 12 semiconductors and 13% off for the holes of nine, which were mostly too light."}, "notes": ["A carrier's mass is the harmonic mean over directions.", "The distance to the next band is the least at one k-point, among the states within 0.1 eV of the edge.", "Values are capped at 50 mₑ. A heavier mass is only rough, and the interpolation's noise can make it far too light."], "caution": "The crystal's structure or ground state is in some doubt; see the notes after the results.", "values": {"electron_mass_mₑ": 0.39, "electron_masses_by_direction_mₑ": {"along a": 0.31, "along c": 0.34, "along b": 0.7}, "electron_density_of_states_mass_mₑ": 0.39, "effective_density_of_conduction_states_at_300_K_per_cm3": 6e+18, "conduction_bottom_at": "Γ", "distance_to_the_next_conduction_band_eV": 0.85, "hole_mass_mₑ": 0.37, "hole_masses_by_direction_mₑ": {"along a": 0.16, "along c": 0.57, "along b": "over 50"}, "hole_density_of_states_mass_mₑ": 1.0, "effective_density_of_valence_states_at_300_K_per_cm3": 2.7e+19, "valence_top_at": "Γ", "distance_to_the_next_valence_band_eV": 0.29}, "structure": {"cell": {"a": 4.553, "b": 7.284, "c": 7.125}, "sites": [["Ba", "2a", 0, 0.1362, 0], ["La", "2b", 0.5, 0.4733, 0.3065], ["As", "2a", 0, 0.314, 0.5569], ["O", "2b", 0.5, 0.2901, 0.0389]], "relaxed_in": "r²SCAN+rVV10", "starting_structure": "a calculated one from the Open Quantum Materials Database"}, "ground_state": {"method": "r²SCAN+rVV10", "program": "dft", "energy_above_hull_meV_per_atom": 129, "magnetic_order": "none"}, "notes_on_the_results": {"notes": ["Holes, whose edge lies at Γ: 0.16 mₑ along a, 0.57 along c and 53 along b, with a harmonic mean of 0.37. Their density-of-states mass, with all bands and valleys, is 1.04 mₑ. At the edge's own wavevector, the next band lies 0.54 eV lower. Among the states within 0.1 eV of the edge, that vertical distance falls to about 0.29 eV.", "The remaining notes are on the crystal's structure and ground state.", "At its size, the gap in r²SCAN+rVV10 is typically 20 to 40% too narrow, by our tests, and can be under half the real one."]}, "run_times": {"this_property": ["r²SCAN+rVV10 single point with band energies (8 atoms, 90 k-points, bands at 52 k-points): 22 s on 4 vCPUs (AMD EPYC).", "r²SCAN+rVV10 single point with band energies, 5 runs (8 atoms, 90 k-points): from 12 s (bands at 223 k-points) to 19 s (bands at 320 k-points) on 16 vCPUs (AMD EPYC), summing to 74 s.", "BoltzTraP2, band interpolation and Boltzmann transport (8 atoms, 3 bands, 682 irreducible k-points): 24 s on 4 vCPUs (AMD EPYC).", "Together these used 23 vCPU-minutes."]}}